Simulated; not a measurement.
{"series": "Ions by the loss of vinyl from M(vinyl)Cl3, in the gas", "what_changes": "the central atom, M", "about": "These values are gathered from the members' own records, and the series may have further members that aren't given here. A pair of members is compared in the methods that have both. The methods disagree on it if two put it in opposite orders, each by more than any stated margin, and it's otherwise too close to tell if one is within that margin. Signs are counted likewise. A percentage is null where the mean size is within the margin. Agreement between methods doesn't show that they're right.", "quantities": [{"quantity": "the threshold at 0 K of dissociative attachment, with the electron on what is lost, in eV", "methods_and_checks": ["A threshold is the least energy that an electron has to bring for the parts at rest, with no barrier or resonance calculated, and a negative one means that the step gives out energy. Single points in PySCF, in a triple-zeta basis with diffuse functions (quadruple zeta for CCSD(T)), on ωB97X-D3(BJ) structures, with a shared spin–orbit shift and, unless the value is vertical, zero-point energy. A member may never have been made. Each ion has the lowest form that any start reached. Other isomers weren't searched for, and may lie lower. Thresholds of attachment aren't checked against measurements."], "members": [{"member": "e⁻ + Ti(vinyl)Cl3 → TiCl3 + C2H3⁻", "note": "ωB97M-V is 0.36 eV from CCSD(T) for this value, so the main value is unsure.", "ωB97M-V": 1.7, "PBE0-D3(BJ)": 1.95, "r²SCAN-D4": 2.16, "B2GP-PLYP-D3(BJ)": 2.13, "CCSD(T)": 2.05}, {"member": "e⁻ + Zr(vinyl)Cl3 → ZrCl3 + C2H3⁻", "note": "Zr(vinyl)Cl3 has 1 further Zr–C contact at a bonding distance (2.60 Å).", "ωB97M-V": 2.69, "PBE0-D3(BJ)": 2.79, "r²SCAN-D4": 2.76, "B2GP-PLYP-D3(BJ)": 2.86, "CCSD(T)": 2.73}, {"member": "e⁻ + Hf(vinyl)Cl3 → HfCl3 + C2H3⁻", "ωB97M-V": 3.05, "PBE0-D3(BJ)": 3.13, "r²SCAN-D4": 3.07, "B2GP-PLYP-D3(BJ)": 3.2, "CCSD(T)": 3.04}, {"member": "e⁻ + V(vinyl)Cl3 → VCl3 + C2H3⁻", "note": "ωB97M-V is 0.39 eV from CCSD(T) for this value, so the main value is unsure.", "ωB97M-V": 1.27, "PBE0-D3(BJ)": 1.55, "r²SCAN-D4": 1.82, "B2GP-PLYP-D3(BJ)": 1.76, "CCSD(T)": 1.66}, {"member": "e⁻ + Si(vinyl)Cl3 → SiCl3 + C2H3⁻", "ωB97M-V": 3.65, "PBE0-D3(BJ)": 3.61, "r²SCAN-D4": 3.48, "B2GP-PLYP-D3(BJ)": 3.68, "CCSD(T)": 3.66}], "agreement": {"margin": 0.05, "all methods": {"on_each_member's_sign": {"agree": 5, "disagree": 0}, "on_each_pair's_order": {"agree": 10, "disagree": 0}}, "PBE0-D3(BJ) against ωB97M-V": {"on_each_member's_sign": {"agree": 5, "disagree": 0}, "on_each_pair's_order": {"agree": 10, "disagree": 0}, "mean_difference": 0.134, "mean_absolute_difference_as_percent_of_the_mean_size": 6.1, "mean_absolute_difference_in_changes_between_members_as_percent_of_their_mean_size": 13.3}, "r²SCAN-D4 against ωB97M-V": {"on_each_member's_sign": {"agree": 5, "disagree": 0}, "on_each_pair's_order": {"agree": 10, "disagree": 0}, "mean_difference": 0.186, "mean_absolute_difference_as_percent_of_the_mean_size": 10.3, "mean_absolute_difference_in_changes_between_members_as_percent_of_their_mean_size": 30.8}, "B2GP-PLYP-D3(BJ) against ωB97M-V": {"on_each_member's_sign": {"agree": 5, "disagree": 0}, "on_each_pair's_order": {"agree": 10, "disagree": 0}, "mean_difference": 0.254, "mean_absolute_difference_as_percent_of_the_mean_size": 10.3, "mean_absolute_difference_in_changes_between_members_as_percent_of_their_mean_size": 19.6}, "CCSD(T) against ωB97M-V": {"on_each_member's_sign": {"agree": 5, "disagree": 0}, "on_each_pair's_order": {"agree": 10, "disagree": 0}, "mean_difference": 0.156, "mean_absolute_difference_as_percent_of_the_mean_size": 6.5, "mean_absolute_difference_in_changes_between_members_as_percent_of_their_mean_size": 18.7}}}, {"quantity": "the threshold at 0 K of dissociative ionisation, in eV", "methods_and_checks": ["A threshold is the least energy that an electron has to bring for the parts at rest, with no barrier or resonance calculated, and a negative one means that the step gives out energy. Single points in PySCF, in a triple-zeta basis with diffuse functions (quadruple zeta for CCSD(T)), on ωB97X-D3(BJ) structures, with a shared spin–orbit shift and, unless the value is vertical, zero-point energy. A member may never have been made. Each ion has the lowest form that any start reached. Other isomers weren't searched for, and may lie lower. The check that follows covers only the members that are marked as within it. On 16 measured thresholds of dissociative ionisation (of halomethanes, three hydrides and three carbonyls), ωB97M-V is off by a mean of 0.25 eV (2.1%), which passes the limit of 3% that was set beforehand, as do its trends."], "members": [{"member": "e⁻ + Ti(vinyl)Cl3 → TiCl3⁺ + C2H3 + 2 e⁻", "ωB97M-V": 11.57, "PBE0-D3(BJ)": 11.45, "r²SCAN-D4": 11.29, "B2GP-PLYP-D3(BJ)": 11.49, "CCSD(T)": 11.58}, {"member": "e⁻ + Zr(vinyl)Cl3 → ZrCl3⁺ + C2H3 + 2 e⁻", "note": "Zr(vinyl)Cl3 has 1 further Zr–C contact at a bonding distance (2.60 Å).", "ωB97M-V": 11.28, "PBE0-D3(BJ)": 11.12, "r²SCAN-D4": 10.99, "B2GP-PLYP-D3(BJ)": 11.29, "CCSD(T)": 11.28}, {"member": "e⁻ + Hf(vinyl)Cl3 → HfCl3⁺ + C2H3 + 2 e⁻", "ωB97M-V": 11.53, "PBE0-D3(BJ)": 11.4, "r²SCAN-D4": 11.31, "B2GP-PLYP-D3(BJ)": 11.55, "CCSD(T)": 11.51}, {"member": "e⁻ + Si(vinyl)Cl3 → SiCl3⁺ + C2H3 + 2 e⁻", "ωB97M-V": 12.11, "PBE0-D3(BJ)": 12.08, "r²SCAN-D4": 11.92, "B2GP-PLYP-D3(BJ)": 12.11, "CCSD(T)": 12.16}], "agreement": {"margin": 0.05, "all methods": {"on_each_member's_sign": {"agree": 4, "disagree": 0}, "on_each_pair's_order": {"agree": 5, "disagree": 1}}, "PBE0-D3(BJ) against ωB97M-V": {"on_each_member's_sign": {"agree": 4, "disagree": 0}, "on_each_pair's_order": {"agree": 5, "disagree": 0, "too_close_to_tell": 1}, "mean_difference": -0.11, "mean_absolute_difference_as_percent_of_the_mean_size": 0.9, "mean_absolute_difference_in_changes_between_members_as_percent_of_their_mean_size": 15.8}, "r²SCAN-D4 against ωB97M-V": {"on_each_member's_sign": {"agree": 4, "disagree": 0}, "on_each_pair's_order": {"agree": 5, "disagree": 0, "too_close_to_tell": 1}, "mean_difference": -0.245, "mean_absolute_difference_as_percent_of_the_mean_size": 2.1, "mean_absolute_difference_in_changes_between_members_as_percent_of_their_mean_size": 14.2}, "B2GP-PLYP-D3(BJ) against ωB97M-V": {"on_each_member's_sign": {"agree": 4, "disagree": 0}, "on_each_pair's_order": {"agree": 5, "disagree": 0, "too_close_to_tell": 1}, "mean_difference": -0.0125, "mean_absolute_difference_as_percent_of_the_mean_size": 0.2, "mean_absolute_difference_in_changes_between_members_as_percent_of_their_mean_size": 12.3}, "CCSD(T) against ωB97M-V": {"on_each_member's_sign": {"agree": 4, "disagree": 0}, "on_each_pair's_order": {"agree": 5, "disagree": 0, "too_close_to_tell": 1}, "mean_difference": 0.01, "mean_absolute_difference_as_percent_of_the_mean_size": 0.2, "mean_absolute_difference_in_changes_between_members_as_percent_of_their_mean_size": 8.7}}}, {"quantity": "the threshold at 0 K of dissociative attachment, with the electron on what remains, in eV", "methods_and_checks": ["A threshold is the least energy that an electron has to bring for the parts at rest, with no barrier or resonance calculated, and a negative one means that the step gives out energy. Single points in PySCF, in a triple-zeta basis with diffuse functions (quadruple zeta for CCSD(T)), on ωB97X-D3(BJ) structures, with a shared spin–orbit shift and, unless the value is vertical, zero-point energy. A member may never have been made. Each ion has the lowest form that any start reached. Other isomers weren't searched for, and may lie lower. Thresholds of attachment aren't checked against measurements."], "members": [{"member": "e⁻ + Ti(vinyl)Cl3 → TiCl3⁻ + C2H3", "note": "ωB97M-V is 0.54 eV from CCSD(T) for this value, so the main value is unsure. CCSD(T) is unsure, since its triples move it by 0.85 eV for this value.", "ωB97M-V": 0.22, "PBE0-D3(BJ)": 0.44, "r²SCAN-D4": 0.78, "B2GP-PLYP-D3(BJ)": 0.73, "CCSD(T)": 0.76}, {"member": "e⁻ + Zr(vinyl)Cl3 → ZrCl3⁻ + C2H3", "note": "Zr(vinyl)Cl3 has 1 further Zr–C contact at a bonding distance (2.60 Å). The methods disagree on the spin of ZrCl3⁻: the triplet is lower in PBE0-D3(BJ), by up to 0.02 eV. The relaxed ZrCl3⁻ is taken as the singlet in every method. In the reference determinant of B2GP-PLYP-D3(BJ), ZrCl3⁻ is a mixture of spins (⟨S²⟩ is 0.62, against 0.00 for a pure singlet), which makes B2GP-PLYP-D3(BJ) less sure.", "ωB97M-V": 1.97, "PBE0-D3(BJ)": 2.02, "r²SCAN-D4": 1.94, "B2GP-PLYP-D3(BJ)": 2.16, "CCSD(T)": 1.95}, {"member": "e⁻ + Hf(vinyl)Cl3 → HfCl3⁻ + C2H3", "ωB97M-V": 2.41, "PBE0-D3(BJ)": 2.46, "r²SCAN-D4": 2.43, "B2GP-PLYP-D3(BJ)": 2.47, "CCSD(T)": 2.27}, {"member": "e⁻ + Si(vinyl)Cl3 → SiCl3⁻ + C2H3", "ωB97M-V": 1.33, "PBE0-D3(BJ)": 1.34, "r²SCAN-D4": 1.25, "B2GP-PLYP-D3(BJ)": 1.43, "CCSD(T)": 1.41}], "agreement": {"margin": 0.05, "all methods": {"on_each_member's_sign": {"agree": 4, "disagree": 0}, "on_each_pair's_order": {"agree": 6, "disagree": 0}}, "PBE0-D3(BJ) against ωB97M-V": {"on_each_member's_sign": {"agree": 4, "disagree": 0}, "on_each_pair's_order": {"agree": 6, "disagree": 0}, "mean_difference": 0.0825, "mean_absolute_difference_as_percent_of_the_mean_size": 5.6, "mean_absolute_difference_in_changes_between_members_as_percent_of_their_mean_size": 8.7}, "r²SCAN-D4 against ωB97M-V": {"on_each_member's_sign": {"agree": 4, "disagree": 0}, "on_each_pair's_order": {"agree": 6, "disagree": 0}, "mean_difference": 0.117, "mean_absolute_difference_as_percent_of_the_mean_size": 11.6, "mean_absolute_difference_in_changes_between_members_as_percent_of_their_mean_size": 27.3}, "B2GP-PLYP-D3(BJ) against ωB97M-V": {"on_each_member's_sign": {"agree": 4, "disagree": 0}, "on_each_pair's_order": {"agree": 6, "disagree": 0}, "mean_difference": 0.215, "mean_absolute_difference_as_percent_of_the_mean_size": 14.5, "mean_absolute_difference_in_changes_between_members_as_percent_of_their_mean_size": 20.0}, "CCSD(T) against ωB97M-V": {"on_each_member's_sign": {"agree": 4, "disagree": 0}, "on_each_pair's_order": {"agree": 6, "disagree": 0}, "mean_difference": 0.115, "mean_absolute_difference_as_percent_of_the_mean_size": 13.2, "mean_absolute_difference_in_changes_between_members_as_percent_of_their_mean_size": 29.7}}}]}